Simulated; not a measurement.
{"material": "A free film of rutile (P4₂/mnm) TiO2 with (100) faces, 6 layers of cations thick, at -2% biaxial strain, bare", "series": ["A free film of rutile (P4₂/mnm) TiO2 with (100) faces, 6 layers of cations thick, bare. What changes is the strain.", "A free film of a compound in the phase rutile (P4₂/mnm) with (100) faces, 6 layers of cations thick, at -2% biaxial strain, bare. What changes is the compound."], "method": "Plane-wave PAW DFT in VASP 6.6.1, with static nuclei and a 600 eV cutoff, on a neutral periodic film of Ti6O12 with 14 Å of vacuum and a dipole correction. It was cut from the crystal's r²SCAN+rVV10 structure (indexed on a cell of 4.584, 4.584 and 2.951 Å at 90.0°, 90.0° and 90.0°), with a face of 2.892 × 4.492 Å at 90.0°. Energies are on a 3×2 k-mesh that is shifted off Γ. Levels are on a 4×4 one with Γ, which can miss a band's edge, and so are HSE06's energies, as differences from r²SCAN+rVV10's. One-shot HSE06 is HSE06's energy and levels on r²SCAN+rVV10's orbitals, without self-consistency. There is no vibrational energy, substrate or electrode. The learned potential PET-MAD, with an electrostatic term of ours, relaxed 129 arrangements of a face on 1 cut between the layers of cations, with the inside held, and then 10 whole films. With its steps, r²SCAN+rVV10 relaxed 1 structure. No larger cell was searched, and no other phase unless the film fell into it. Every atom was free, with no symmetry. The other functionals' values are single points on that structure and on its crystal's. By our own marks, a film keeps its phase if at most a twentieth of its middle layers' bonds break, as few are new, and as vectors they lie within 0.35 Å of the crystal's on average. A bond that moves by over 1.2 Å counts as broken.", "known_errors": ["r²SCAN+rVV10's bare surface energies, as means over Wulff shapes, against 17 measured on oxides, nearly all by calorimetry on powders: 28% off on average (our mark is 25%), and 7 are too large in size; the changes between them are 79% off (mark 50%), and 37 of 49 go the right way. This missed our marks. The measurements disagree too: monoclinic ZrO2 has 3.45 J/m² by its heat of solution (Radha et al., 2009), and 1.93 by that of adsorbing water (Drazin and Castro, 2015).", "r²SCAN+rVV10's shifts of the outer atoms, against 18 from diffraction on TiO2, Al2O3, MgO and ZnO: 64% off on average (our mark is 40%), and 12 are too large in size; 16 of 18 have the right sign. This missed our marks.", "The crystals' ionisation energies in HSE06, one-shot or self-consistent, against 9 from photoemission on oxides and GaN: 7% off on average (our mark is 10%), and 3 are too large in size; the changes between them are 71% off (mark 50%), and 24 of 27 go the right way. This missed our marks.", "A search with twice the effort, from another seed, found a lower form, by over 0.02 J/m², in 0 of 40 bare films that keep their phase. The largest gain was 0.00 J/m², or 0% of their mean surface energy.", "The records give the forms so found, but a film with no such start may have missed as much.", "In PBEsol, Quantum ESPRESSO's energies for each area differ from VASP's by 1.1% on average, in 82 of our bare films.", "On average over the 83 of our bare TiO2 films that had both, one-shot HSE06 differs from self-consistent HSE06 by 1.2% in the energy for each area, -0.04 eV (-0.4%) in the ionisation energy and +0.40 eV (+10.1%) in the gap.", "All these functionals put the anatase, brookite and α-PbO₂-type crystals under rutile, but calorimetry has the first two 27 and 7 meV per cation over it (Ranade et al., 2002), so comparisons of TiO2's phases are biased against rutile."], "thickness_at_the_crystal's_density_nm": 1.41, "r²SCAN+rVV10_phase": "Of the 18 bonds that its middle has as cut, it has broken 0, and it has made 0 new. As vectors they lie 0.08 Å from the crystal's. The coordination there is 5.9. So it keeps its phase.", "energies": {"about": "The film's energy over that of its crystal under the same strain, for the area of its two faces, so it's their mean.", "surface_energy_J_per_m2": {"r²SCAN+rVV10": 1.196, "r²SCAN": 0.951, "PBEsol": 0.847, "LDA": 1.114, "one-shot HSE06": 0.789, "HSE06": 0.799, "spread_as_percent_of_the_main_value": 34}, "the_compound's_usual_phase": "rutile (P4₂/mnm)", "the_film's_energy_over_that_phase's_crystal_meV_per_cation": {"r²SCAN+rVV10": 348.4, "r²SCAN": 286.5, "PBEsol": 247.2, "LDA": 301.0, "one-shot HSE06": 235.6, "HSE06": 239.1}, "its_own_crystal's_part_of_that_meV_per_cation": {"r²SCAN+rVV10": 25.2, "r²SCAN": 29.4, "PBEsol": 18.4, "LDA": 0.0, "one-shot HSE06": 22.4, "HSE06": 23.1}}, "r²SCAN+rVV10_stress": {"about": "The film's stress beyond its crystal's, as the mean of its two faces. It's positive where a face would shrink, and x is along the cell's first axis.", "surface_stress_N_per_m": {"xx": 2.0, "yy": -1.0, "xy": 0.07}, "the_crystal's_own_GPa": {"xx": -9.62, "yy": -3.49, "xy": -0.14}}, "levels_eV": {"the_top's_vacuum_over_the_bottom's": {"r²SCAN+rVV10": -0.01, "r²SCAN": -0.01, "PBEsol": -0.01, "LDA": -0.01, "HSE06": -0.02}, "about_the_edges": "Against the vacuum beside each face. The film's own edges are its last filled and first empty levels, wherever in the film they lie. The crystal's edges are those of the bulk, placed by the mean potential at the middle layers' cations, so they leave out surface states and confinement.", "the_film's_own_edges": {"r²SCAN+rVV10": {"top": {"ionisation_energy": 8.05, "electron_affinity": 5.4}, "bottom": {"ionisation_energy": 8.06, "electron_affinity": 5.41}, "gap": 2.65}, "one-shot HSE06": {"top": {"ionisation_energy": 8.74, "electron_affinity": 4.5}, "bottom": {"ionisation_energy": 8.76, "electron_affinity": 4.51}, "gap": 4.24}, "HSE06": {"top": {"ionisation_energy": 8.82, "electron_affinity": 4.98}, "bottom": {"ionisation_energy": 8.83, "electron_affinity": 5.0}, "gap": 3.84}}, "the_crystal's_edges": {"r²SCAN+rVV10": {"top": {"ionisation_energy": 7.89, "electron_affinity": 5.53}, "bottom": {"ionisation_energy": 7.9, "electron_affinity": 5.55}, "gap": 2.35}, "one-shot HSE06": {"top": {"ionisation_energy": 8.56, "electron_affinity": 4.66}, "bottom": {"ionisation_energy": 8.57, "electron_affinity": 4.68}, "gap": 3.89}, "HSE06": {"top": {"ionisation_energy": 8.65, "electron_affinity": 5.14}, "bottom": {"ionisation_energy": 8.66, "electron_affinity": 5.16}, "gap": 3.51}}}, "r²SCAN+rVV10_structure": {"about": "Coordinations are Hoppe's effective ones, with their weighted bond lengths. An anion's charge is Bader's, with its hydrogens'. A face's anions are those down to 1.2 Å under its outer layer of cations.", "space_group_within_0.05_A": "Pmn2_1", "its_cut_leaves_two_like_faces": true, "the_crystal": {"coordination": 6.0, "bond_A": 1.943, "bader_charge_e": 2.36, "anions": ["4 O on 3 cations at 1.94 Å, -1.18 e"]}, "layers_of_cations_from_the_top": {"coordination": [4.6, 5.8, 5.9, 5.9, 5.8, 4.6], "bond_A": [1.879, 1.931, 1.94, 1.94, 1.931, 1.879], "bader_charge_e": [2.27, 2.35, 2.35, 2.35, 2.35, 2.27]}, "spacings_between_them_A": [2.267, 2.401, 2.316, 2.4, 2.267], "their_changes_from_the_crystal's_percent": [-3.5, 2.2, -1.4, 2.2, -3.5], "each_face's_anions_and_any_foreign_ones_inside": {"top": ["1 O on 2 cations at 1.83 Å, -1.06 e", "1 O on 3 cations at 1.97 Å, -1.20 e"], "bottom": ["1 O on 2 cations at 1.83 Å, -1.06 e", "1 O on 3 cations at 1.97 Å, -1.20 e"]}, "cell_A": [[2.892, 0.0, 0.0], [0.0, 4.492, 0.0], [0.0, 0.0, 27.6]], "fractional_positions": {"O": "0.0006 0.3563 0.7465; 0.0007 0.7466 0.6840; 0.5006 0.2271 0.6584; 0.5006 0.7947 0.5973; 0.0006 0.2962 0.5737; 0.0008 0.7163 0.5115; 0.5008 0.2164 0.4884; 0.5006 0.7965 0.4263; 0.0006 0.2950 0.4027; 0.0005 0.7276 0.3416; 0.5006 0.2471 0.3160; 0.5005 0.8570 0.2535", "Ti": "0.5006 0.4771 0.7111; 0.0007 0.9859 0.6289; 0.5001 0.4893 0.5420; 0.0000 0.9895 0.4580; 0.5006 0.4865 0.3711; 0.0005 0.9777 0.2890"}}, "run_times": ["a crystal's r²SCAN+rVV10 relaxation in VASP, with steps from PET-MAD, 2 runs (6 atoms): 218 to 426 s each on 8 vCPUs (AMD EPYC).", "a search of the faces with the learned potential PET-MAD, 2 runs (18 atoms): 146 to 156 s each on 16 vCPUs (AMD EPYC).", "a film's r²SCAN+rVV10 relaxation in VASP, with steps from PET-MAD (18 atoms): 326 s on 8 vCPUs (Intel Xeon).", "a film's single points in VASP, in r²SCAN+rVV10, r²SCAN, PBEsol and the LDA, with Bader's charges by critic2 (18 atoms): 290 s on 8 vCPUs (Intel Xeon).", "a film's one-shot HSE06 single point in VASP, after one in r²SCAN+rVV10 (18 atoms): 542 s on 16 vCPUs (AMD EPYC).", "a film's HSE06 single point in VASP, after one in r²SCAN+rVV10 (18 atoms): 3,471 s on 32 vCPUs (Intel Xeon).", "a crystal's single points in VASP, in r²SCAN+rVV10, r²SCAN, PBEsol and the LDA, with Bader's charges by critic2, 3 runs (6 atoms): 78 to 170 s each on 8 vCPUs (AMD EPYC, Intel Xeon).", "a crystal's one-shot HSE06 single point in VASP, after one in r²SCAN+rVV10, 3 runs (6 atoms): 182 to 351 s each on 8 vCPUs (AMD EPYC).", "a crystal's HSE06 single point in VASP, after one in r²SCAN+rVV10, 2 runs (6 atoms): 1,736 to 1,743 s each on 16 vCPUs (AMD EPYC).", "a crystal's HSE06 single point in VASP, after one in r²SCAN+rVV10 (6 atoms): 2,179 s on 32 vCPUs (AMD EPYC)."]}